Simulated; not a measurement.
{"formula": "Hf2Mn3Ge", "space_group": "P6_3/mmc", "property": "a calculation that gave no result", "of": {"calculation": "magnetocrystalline anisotropy", "settings": {"functional": "r2SCAN", "self-consistent": false}}, "method": {"name": "magnetocrystalline anisotropy, for the crystal as relaxed in r²SCAN", "program": "dft"}, "notes": ["The remaining notes are on the crystal's structure and ground state.", "A non-collinear magnetic order, of which none was calculated, may be lower.", "r²SCAN can give a metal moments that are too large, or that the real one lacks, and can choose the wrong order.", "r²SCAN's large moments on Mn made several metals' volumes over 5% too large in our tests."], "caution": "The crystal's structure or ground state is in some doubt; see the notes after the results.", "structure": {"cell": {"a": 5.222, "c": 8.174}, "sites": [["Hf", "4f", "1/3", "2/3", 0.0565], ["Mn", "6h", 0.8282, 0.6564, 0.25], ["Ge", "2a", 0, 0, 0]], "relaxed_in": "r²SCAN", "starting_structure": "a calculated one from the Alexandria database"}, "ground_state": {"method": "r²SCAN", "program": "dft", "energy_above_hull_meV_per_atom": 50, "magnetic_order": "antiferromagnetic"}, "notes_on_the_results": {"notes": ["The anisotropy is not settled, since the spins' response to spin–orbit coupling comes out unstable. An unstable response may be the method's fault, or the calculated collinear order may be no minimum.", "The remaining notes are on the crystal's structure and ground state.", "In its magnetic order, a distortion strains the crystal by up to 0.2% and shifts atoms by up to 0.04 Å, which is averaged out in the structure that is given."]}, "run_times": {"this_calculation": ["r²SCAN single point with force-theorem magnetic anisotropy, stopped by an error, 3 runs (24 atoms, 108 k-points, spin-polarised): 2.0 to 3.9 min each on 16 vCPUs (AMD EPYC), summing to 8.3 min."]}}